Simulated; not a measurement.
{"formula": "Cu3Ga3SiSe8", "space_group": "P-4", "property": "band gap", "method": {"name": "HSE06, without phonons or spin–orbit coupling, but for the values that name the coupling", "program": "dft", "known_error": "In our tests on 80 compounds of Cu or Ag, HSE06 missed the measured gap by 0.35 eV on average, and was usually too narrow."}, "values": {"band_gap_eV": 1.98, "gap_type": "direct", "valence_top_at": "Γ", "conduction_bottom_at": "Γ", "least_direct_gap_eV": 1.98, "band_gap_with_spin_orbit_eV": 1.94}, "structure": {"cell": {"a": 5.612, "c": 10.688}, "sites": [["Cu", "1a", 0, 0, 0], ["Cu", "2g", 0, 0.5, 0.2611], ["Ga", "1c", 0.5, 0.5, 0], ["Ga", "2g", 0, 0.5, 0.7418], ["Si", "1b", 0, 0, 0.5], ["Se", "4h", 0.2479, 0.2488, 0.3895], ["Se", "4h", 0.247, 0.7483, 0.1297]], "relaxed_in": "r²SCAN", "starting_structure": "a calculated one from the Materials Project"}, "ground_state": {"method": "r²SCAN", "program": "dft", "energy_above_hull_meV_per_atom": 6, "band_gap_eV": 1.21, "magnetic_order": "none"}, "notes_on_the_results": {"notes": ["The gap with spin–orbit coupling is HSE06's, less the 0.04 eV that the coupling takes from the gap in r²SCAN on this structure."]}, "run_times": {"this_property": ["HSE06 single point with band energies (15 atoms, 75 k-points, bands at 6 k-points): 67 s on 16 vCPUs (AMD EPYC).", "r²SCAN+SOC single point with band energies (15 atoms, 36 k-points, with a search for the band edges over many further k-points): 78 s on 16 vCPUs (AMD EPYC).", "Together these used 39 vCPU-minutes.", "Of these, the runs added for a study of the band edges with spin–orbit coupling (methods run: r²SCAN+SOC) used 21 vCPU-minutes.", "A calculation may also rest on runs that weren't added for it."]}}